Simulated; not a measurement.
{"formula": "BaNi2In", "space_group": "P6_3/mmc", "property": "relaxed structure and formation energy", "method": {"name": "r²SCAN", "program": "dft", "known_error": "On alloys and other crystals with few anions or none in our tests, it missed measured formation enthalpies by 0.05 eV per atom and volumes by 1.5% on average. Its competing phases and elements may have used any of our builds. Put on one zero, their energies agreed within 0.13 meV per atom in nine of ten, but about one magnetic run in fifty ended in another state."}, "notes": ["A learned potential took the relaxation's first steps, and DFT finished it. No distortion of lower symmetry was looked for, except any that an order of spins or orbitals brings, so the crystal may be unstable against one.", "The hull is built from a list of measured and predicted phases of these elements, in the same method. Most of those were relaxed by a learned potential and then loosely by DFT, which in a few left the potential's cell as it was.", "In our tests the cohesive energies of 22 transition metals missed by 0.4 eV per atom on average, and a compound carries its elements' errors in proportion.", "The states at the Fermi level are averaged over about 0.1 eV.", "The formation energy is relative to bcc Ba, ferromagnetic fcc Ni and tetragonal In.", "Our list of phases has no other structure of this formula, so none was compared."], "structure": {"cell": {"a": 4.432, "c": 10.976}, "sites": [["Ba", "2c", "1/3", "2/3", 0.25], ["Ni", "4f", "1/3", "2/3", 0.5216], ["In", "2a", 0, 0, 0]], "relaxed_in": "r²SCAN", "before_relaxation": {"source": "a calculated one from the Alexandria database", "space_group": "P6_3/mmc", "cell": {"a": 4.477, "c": 11.085}, "sites": [["Ba", "2c", "1/3", "2/3", 0.25], ["Ni", "4f", "1/3", "2/3", 0.5246], ["In", "2a", 0, 0, 0]]}}, "values": {"formation_energy_eV_per_atom": -0.186, "energy_above_hull_meV_per_atom": 104, "cohesive_energy_eV_per_atom": 3.62, "band_gap_eV": 0.0, "states_at_fermi_level_per_eV_per_atom": 0.69, "unenhanced_sommerfeld_coefficient_mJ_per_K2_per_mol_of_atoms": 1.64, "density_g_per_cm3": 6.57, "volume_Å3_per_atom": 23.34, "magnetic_order": "none", "dimensions_of_bonding": 3, "is_polar": false, "nearest_neighbours_Å": {"Ni–In": 2.57, "Ba–Ni": 2.98}, "neighbours": {"Ba": "8 Ni (2 at 2.98 and 6 at 3.58 Å, the nearest two 180° apart) and 6 In at 3.75 Å", "Ni": "3 In at 2.57 Å, 3 Ni at 2.60 Å and 4 Ba (1 at 2.98 and 3 at 3.58 Å)", "In": "6 Ni at 2.57 Å and 6 Ba at 3.75 Å [distorted icosahedron]"}, "lowest_mixture_of_other_formulas": [{"formula": "BaIn", "space_group": "Cmcm", "share_of_atoms": 0.5, "formation_energy_eV_per_atom": -0.579, "structure_is_from": "the Materials Project"}, {"formula": "Ni", "share_of_atoms": 0.5}], "energy_above_that_mixture_meV_per_atom": 104}, "notes_on_the_results": {"notes": ["No lower state came from starting with parallel or opposed spins."]}, "run_times": {"relaxation_and_ground_state": ["The learned potential PET-OMat, first guess at the structure, which DFT may not use (8 atoms): 10 s on 4 vCPUs (AMD EPYC).", "r²SCAN single point, 9 runs (8 atoms): from 9 s (256 k-points, light settings) to 21 s (256 k-points, spin-polarised, light settings) on 4 vCPUs, summing to 2.0 min.", "r²SCAN single point, 2 runs (16 atoms, 128 k-points, spin-polarised, light settings): 9 to 24 s each on 16 vCPUs.", "r²SCAN relaxation (8 atoms, 324 k-points, 5 steps): 30 s on 4 vCPUs (Intel Xeon).", "r²SCAN single point with band energies (8 atoms, 324 k-points, bands at 120 k-points): 21 s on 4 vCPUs (AMD EPYC).", "Together these used 21 vCPU-minutes."]}}